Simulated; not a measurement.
{"formula": "Sr2Pt2Sn3", "space_group": "C2/m", "property": "Mössbauer parameters", "of": {"nucleus": "119Sn"}, "method": {"name": "r²SCAN", "program": "dft", "known_error": "In our tests its isomer shifts missed 27 measured ones by 0.12 mm/s on average, and its splittings were typically a quarter off, and too large for tin(II)."}, "notes": ["The parameters are for atoms at rest. Velocities are for the γ ray of 23.87 keV. The splitting has the sign of eQVzz, for the excited level's tabulated quadrupole moment Q of −132 mb (Stone, IAEA, INDC(NDS)-0833, 2021). A site's number counts its element's sites in the structure's order.", "The isomer shift is against CaSnO₃ or SnO₂, from the density at the nucleus by a straight line that is fitted to the measured shifts of 27 sites. How well it ranks similar crystals hasn't been tested.", "Spin–orbit coupling is left out, which can move the gradients at and beside Pt and Sn. In our tests it moved some heavy elements' by next to nothing, and Bi's in Bi₂Se₃ by over half."], "structure": {"cell": {"a": 11.501, "b": 4.38, "c": 7.793, "beta": 116.57}, "sites": [["Sr", "4i", 0.3547, 0, 0.2123], ["Pt", "4i", 0.3594, 0, 0.7683], ["Sn", "2a", 0, 0, 0], ["Sn", "4i", 0.1294, 0, 0.4446]], "relaxed_in": "r²SCAN", "starting_structure": "a calculated one from the Alexandria database"}, "values": {"sites": {"Sn1": {"isomer_shift_mm_per_s": 1.72, "quadrupole_splitting_mm_per_s": -1.26, "Vzz_1e21_V_per_m2": 15.0, "asymmetry": 0.3, "Vzz_axis": "towards a neighbouring Sn"}, "Sn2": {"isomer_shift_mm_per_s": 2.06, "quadrupole_splitting_mm_per_s": -0.91, "Vzz_1e21_V_per_m2": 10.9, "asymmetry": 0.27, "Vzz_axis": "along a"}}, "mean_isomer_shift_mm_per_s": 1.95}, "ground_state": {"method": "r²SCAN", "program": "dft", "energy_above_hull_meV_per_atom": 114, "magnetic_order": "none"}, "notes_on_the_results": {"notes": ["By Löwdin's projections, Sn1's valence shell holds 1.34 s and 2.92 p electrons, of which the p orbital along the axis of Vzz holds 0.79 electrons, and the two across it 1.06 each on average; Sn2's valence shell holds 1.41 s and 2.64 p electrons, of which the p orbital along the axis of Vzz holds 0.80 electrons, and the two across it 0.92 each on average. These counts move charge from anions to cations, so they compare only between sites with like neighbours, and to about 0.03 electron. In our tests such counts followed large changes of a gradient, but not always those of about 10%. In a few test crystals an s electron was worth about +3.6 mm/s of shift, and a p electron −0.4."]}, "run_times": {"this_property": ["r²SCAN single point with electric field gradients, 2 runs (7 atoms): 15 s (1,152 k-points) and 26 s (2,304 k-points) on 16 vCPUs (AMD EPYC).", "r²SCAN single point (7 atoms, 525 k-points): 13 s on 16 vCPUs (AMD EPYC).", "Together these used 14 vCPU-minutes."]}}